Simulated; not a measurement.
{"formula": "FeCo10B3", "space_group": "Fm-3m", "property": "vacancy", "of": {"defect": "Co vacancy", "site": ["Co", "32f", 0.3804, 0.3804, 0.3804], "charge": 0}, "method": {"name": "r²SCAN supercell, relaxed in a fixed cell", "program": "dft", "known_error": "In 25 pure metals the vacancy's energy was 0.3 eV from the measured one on average and up to 1.1 eV off; no alloy or metallic compound was checked, and of magnetic compounds only two oxides, whose O vacancies were 0.3 and 0.9 eV too high."}, "notes": ["It is in a ferromagnetic supercell of 112 atoms that repeats every 10.3 Å.", "An element's sites are numbered in the order in which the structure lists them.", "The remaining notes are on the crystal's structure and ground state.", "r²SCAN puts the magnetic metals Cr, Fe and Co too low in energy beside many of their compounds, so one that has been made can seem unstable, most of all where that element is among its competing phases.", "r²SCAN can give a metal moments that are too large, or that the real one lacks, and can choose the wrong order."], "caution": "Some of these results are doubtful; see the notes after them.", "structure": {"cell": {"a": 10.345}, "sites": [["Fe", "8c", 0.25, 0.25, 0.25], ["Co", "32f", 0.3804, 0.3804, 0.3804], ["Co", "48h", 0, 0.1686, 0.1686], ["B", "24e", 0.2785, 0, 0]], "relaxed_in": "r²SCAN", "starting_structure": "a calculated one from the Alexandria database"}, "values": {"formation_energy_with_its_atom_put_in_its_element_eV": 1.5, "the_same_with_no_atom_moved_eV": 1.78, "element_as": "ferromagnetic fcc Co (space group Fm-3m, lower in r²SCAN than its usual form)", "change_of_net_moment_muB": -1.5}, "ground_state": {"method": "r²SCAN", "program": "dft", "energy_above_hull_meV_per_atom": 71, "magnetic_order": "ferromagnetic"}, "notes_on_the_results": {"notes": ["Of the sites that DFT relaxed, the cheapest is Co1.", "Relaxing moves the nearest atoms: 3 B by 0.07 Å outwards; 1 Fe by 0.33 Å inwards.", "A learned potential (PET-OMat) gave DFT its first guesses, and found no other low minimum by pushing the atoms around this vacancy. From the undistorted crystal, DFT reached the same energy. Also relaxed: Co2, 0.35 eV higher (its largest move is Co's 0.22 Å). That comparison is only on the relaxation's coarser k-points.", "The crystal lies above a mixture that has elemental Co, so Co's chemical potential in it may be above the element's, which would raise the energy by as much."]}, "run_times": {"this_property": ["Choice of a supercell: 1 s on 16 vCPUs (Intel Xeon).", "The learned potential PET-OMat, relaxations of a supercell with a vacancy (111 atoms, 2 defect positions): 38 s on 16 vCPUs (Intel Xeon).", "r²SCAN relaxation in a fixed cell, 4 runs (3×3×3 k-mesh, spin-polarised): from 3.8 min (111 atoms, 5 steps) to 22 min (111 atoms, 10 steps) on 16 vCPUs, summing to 41 min.", "r²SCAN single point, 4 runs (spin-polarised): from 27 s (28 atoms, 8×8×8 k-mesh) to 9.1 min (111 atoms, 128 k-points) on 16 vCPUs, summing to 15 min.", "r²SCAN single point (28 atoms, 108 k-points, spin-polarised): 39 s on 4 vCPUs (Intel Xeon).", "Together these used 15 vCPU-hours.", "Its runs, timed or not, include those on the perfect crystal, but not any shared ones behind its element's energy."]}}